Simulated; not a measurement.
{"property": "capture of carriers at a defect's level", "host": "α-quartz SiO₂", "formula": "SiO2", "space_group": "P3_221", "defect": "B on a site of Si next to an interstitial H", "symbol": "B_Si–H_i", "level": "(+1/0)", "series": ["Capture at the levels of B_Si–H_i in α-quartz SiO₂", "Capture at the (+1/0) level of B_Si in α-quartz SiO₂, alone and with a neighbouring defect", "Capture at the (+1/0) level of H_i in α-quartz SiO₂, alone and with a neighbouring defect"], "method": "Every value is calculated by DFT, and not measured, in our plane-wave PAW DFT code. Each is under its method's name: the screened hybrid HSE06; DD-r²SCAN, which is r²SCAN with a share of 1/ε∞ = 0.417 of unscreened exact exchange; the middle-range hybrid HISS; or plain r²SCAN, whose gap is too narrow. The cell has 144 sites, on r²SCAN's lattice, with one mean-value k-point and smooth cutoffs centred on 510 eV (HSE06 and HISS) and 540 eV (DD-r²SCAN and r²SCAN). Each charge's start came from a search of many sites, shapes and spins in r²SCAN and HSE06, on an earlier build. HSE06 relaxed those starts. To find two states that a downhill path joins, one charge's structure is then given the other charge and relaxed. Each method relaxed both states at those spins, and followed each along the line through the minima, with closed shells kept unpolarised. Lower electronic states were searched for at both minima's structures, and not at the other points. The points take a looser SCF tolerance than the default, which moved a test's energy by under 0.2 meV. Where the carrier leaves its orbital on the defect, the difference of the two curves is extended as a straight line. Levels have Kumagai and Oba's correction (Phys. Rev. B 89, 195205), and count from that method's own band edges. The ions beyond the cell are added, as a second vibration that a point charge displaces, to the relaxation energies, Huang–Rhys factors, light, barriers and cross-sections. Cross-sections follow Alkauskas, Yan and Van de Walle (Phys. Rev. B 90, 075202), on each method's anharmonic curves. All take HSE06's electron–phonon coupling with the bands within 26 meV of the edge, uncorrected for the cell's charge, and a point charge's Sommerfeld factor at HSE06's harmonic mean mass. That analysis is by our own code. There is no spin–orbit coupling, dispersion term, vibrational entropy or narrowing of the gap by vibrations.", "lab_check": {"result": "This kind missed most of the marks that were set before it was compared with measurements. Only its levels passed. The figures are HSE06's, mostly for Si, Ge and GaN, and no gate oxide or silicon nitride was checked.", "levels": "Passed in HSE06 and DD-r²SCAN, and missed in the other two. 55 of 57 were found, and missed by 0.13 eV on average (10% of the gap), and by up to 0.67. DD-r²SCAN's missed by 0.13, HISS's by 0.18 and r²SCAN's by 0.28. Differences within a host missed by 0.14 eV, which is 90% of their mean size, though those over 0.2 eV had the right sign in 93% of pairs. The only three in oxides (Ga₂O₃ and ZnO) were all about 0.4 eV too shallow (34 to 71% of their depth). HSE06's gaps of GaN and AlN are 8% too narrow, and the other hybrids' 5 to 16% too wide. Oxides' gaps may be further off.", "relaxation_energies": "Missed. 20 were too large by 0.17 eV on average (53% of the measured mean), as an offset and not a factor, and the other hybrids' were larger still. In GaN about 0.07 eV of that comes from how the measured ones are defined. Changes within a host were good to 28%, and those over 0.1 eV had the right sign in 96% of pairs. Ten phonon energies were 37% too low, largely as they leave out the ions beyond the cell.", "light": "Missed. All 16 energies were too low, by 0.45 eV on average (17%; DD-r²SCAN's missed by 12% and HISS's by 11%) and by up to 1.3 in ZnO, though changes over 0.2 eV within a host all had the right sign. Ten widths in GaN were within 11% on average, but their order was unreliable.", "cross_sections": "Missed badly. 30 of 44 got a value. The 16 that release under three times their relaxation energy were off by a median factor of 10, and by up to 10⁵. The other 14 were off by a median factor of about 6,000, and by up to 10¹⁰ or more, nearly all too low, as were all 7 at attractive centres.", "barriers": "Missed. The cross-sections' own had a value for only 11, which missed by 0.02 eV on average, or as much as their size. Of the 16 classical barriers on the curves, 8 were under 0.1 eV, and the rest were 0.12 to 2.3 eV. So a high barrier or a small cross-section here doesn't show that the real capture is slow."}, "known_error": "A random sample, of 69 levels of 25 defects, was repeated in HSE06 in a cell about twice as large, at one k-point. In gaps over 2 eV the levels moved by 0.3% of the gap on average, the relaxation energies by 1.5% of their mean and the barriers by 5% of theirs. In narrower gaps those were 1.3%, 7% and 27%, the last mostly in a few cases. Cross-sections typically moved under twofold, but at worst by over 10⁵ (in Ge). By the later, fuller set of those repeats, about one in nine distances between the minima, and one in seven Huang–Rhys factors, moved by 10% or more. Searching 26 crossings in all coordinates changed their barriers by about 20% of their mean, and lowered 5 by over 0.1 eV. In a small cell, VASP's HSE06 repeated 172 sums of the two relaxation energies to 0.3% of their mean in the wider gaps, and to 0.5% in the narrower. In one more it ended in another electronic state, and was 55% higher. A barrier that rests on an extended curve is rough. Searching 61 defects again, with three times the random moves, found a lower state at 7 of their 183 stable charges (4%).", "definitions": "Q is the mass-weighted distance along the straight line from the higher charge's minimum (x = 0) to the lower's (x = 1). A charge's relaxation energy is its energy at the other's structure above its own minimum. Its phonon energy is from the cell's curvature along Q about that minimum, and its Huang–Rhys factor counts the phonons in its relaxation. A barrier on the curves is the least classical energy at which the two states meet, with the carrier at its band's edge. Tunnelling or a crossing off the line can make a real activation energy far lower, and a repulsive centre's field adds to it. Marcus's is (released − λ)²/4λ, for the mean relaxation energy λ, where the two are within twofold. A capture is inverted if it releases more than the final charge's relaxation energy. Light's energies are vertical ones, between the level and that band's edge. They're given where they lie in the gap and both charges keep the carrier on the defect, and don't show that it glows. A width is at half height, for a Gaussian. It takes one vibration along the line for all those in the cell, and so is narrower than they would give wherever soft and stiff ones both take part. A cross-section is for direct capture by many phonons alone, into one final structure, and is the coefficient over √(3kT/m), with the density-of-states mass. It leaves out capture through excited or hydrogen-like states, other vibrations, Auger capture and light, so a real one can be far larger. The carrier is taken to be in its band, though many oxides trap holes by themselves. A host's atom between the sites, with an empty site beside it, has sometimes just swung aside by about 1 Å, with its bonds whole. A small v is a vacancy.", "notes_with_values_in_HSE06_unless_they_name_another_method": ["Some of these results are doubtful; see the notes after them."], "band_gap_eV": {"HSE06": 7.82, "DD-r²SCAN": 10.58, "HISS": 8.97, "r²SCAN": 6.61}, "level_above_valence_band_eV": {"HSE06": 0.13, "DD-r²SCAN": 1.72, "HISS": 0.63}, "distance_between_the_minima_u½Å": {"HSE06": 4.43, "DD-r²SCAN": 4.9, "HISS": 4.71}, "longest_move_of_an_atom_Å": {"HSE06": 0.63, "DD-r²SCAN": 0.69, "HISS": 0.67}, "part_of_each_relaxation_energy_from_ions_beyond_the_cell_eV": 0.33, "states": [{"charge": 1, "net_spin_μB": 1, "structure_in_HSE06": "One B lies on a 4-fold site of Si, with 4 O at 1.37 to 1.61 Å. One H lies between the sites, with 1 O at 0.98 Å. Those two atoms are 2.14 Å apart.", "relaxation_is_a_rough_one_from_an_extended_curve_in": "HSE06 and HISS", "relaxation_energy_eV": {"HSE06": 1.22, "DD-r²SCAN": 1.68, "HISS": 1.66}, "phonon_energy_meV": {"HSE06": 39, "DD-r²SCAN": 41, "HISS": 42}, "Huang_Rhys_factor": {"HSE06": 25.0, "DD-r²SCAN": 35.0, "HISS": 35.0}}, {"charge": 0, "net_spin_μB": 0, "structure_in_HSE06": "One B lies 0.61 Å from a 4-fold site of Si, with 3 O at 1.36 to 1.38 Å. One H lies between the sites, with 1 O at 0.96 Å. Those two atoms are 2.68 Å apart.", "relaxation_energy_eV": {"HSE06": 1.75, "DD-r²SCAN": 2.36, "HISS": 2.2}, "phonon_energy_meV": {"HSE06": 28, "DD-r²SCAN": 33, "HISS": 33}, "Huang_Rhys_factor": {"HSE06": 53.0, "DD-r²SCAN": 63.0, "HISS": 60.0}}], "electron_capture": {"reaction": "B_Si–H_i(+1) + e⁻ → B_Si–H_i(0)", "centre": "attractive", "energy_released_eV": {"HSE06": 7.69, "DD-r²SCAN": 8.86, "HISS": 8.35}, "barrier_on_the_curves_eV": {"HSE06": "over 2.5", "DD-r²SCAN": "over 2.5", "HISS": "over 2.5"}, "Marcus's_barrier_eV": {"HSE06": "over 2.5", "DD-r²SCAN": "over 2.5", "HISS": "over 2.5"}, "emitted_light_eV": {"HSE06": 5.95, "DD-r²SCAN": 6.5, "HISS": 6.14}, "its_width_at_0_K_eV": {"HSE06": 0.6, "DD-r²SCAN": 0.63, "HISS": 0.63}, "absorbed_light_that_frees_the_carrier_eV": {"DD-r²SCAN": 10.54}, "doubts_on_the_cross_section": "In HSE06 the capture releases over three times its relaxation energy, where one vibration gives far too little, and other routes usually take over. An attractive centre often captures much faster through its hydrogen-like states.", "direct_multiphonon_cross_section_at_300_K_cm²": {"HSE06": "under 1e-24", "DD-r²SCAN": "under 1e-24", "HISS": "under 1e-24"}, "in_HSE06": {"coupling_eV_per_u½Å": 0.014, "coupling_taken_at": "B_Si–H_i(+1)", "Sommerfeld_factor_at_300_K": 25.0}}, "hole_capture": {"reaction": "B_Si–H_i(0) + h⁺ → B_Si–H_i(+1)", "centre": "neutral", "energy_released_eV": {"HSE06": 0.13, "DD-r²SCAN": 1.72, "HISS": 0.63}, "barrier_rests_on_an_extended_curve_in": "HSE06, DD-r²SCAN and HISS", "barrier_on_the_curves_eV": {"DD-r²SCAN": 0.0}, "Marcus's_barrier_eV": {"HSE06": 0.31, "DD-r²SCAN": 0.01, "HISS": 0.22}, "absorbed_light_that_frees_the_carrier_eV": {"HSE06": 1.88, "DD-r²SCAN": 4.08, "HISS": 2.83}, "doubts_on_the_cross_section": "A value over 1.0e-14 cm² passes what s-wave scattering allows at 300 K, so it only shows that the capture is very fast.", "direct_multiphonon_cross_section_at_300_K_cm²": {"HSE06": 2e-19, "DD-r²SCAN": 3.1e-14, "HISS": 4.8e-18}, "its_range_among_the_hybrids_in_decades": 5.2, "in_HSE06": {"coupling_eV_per_u½Å": 0.017, "coupling_taken_at": "B_Si–H_i(+1)", "Sommerfeld_factor_at_300_K": 1.0, "coefficient_at_300_K_cm³_per_s": 1.1e-12, "cross_section_cm²": {"150 K": 6.9e-23, "450 K": 4e-18}, "its_activation_energy_near_300_K_eV": 0.22}}, "agreement_between_methods": {"the_level_lies": {"in the gap's lower half": "HSE06, DD-r²SCAN and HISS"}, "the_lower_barrier_on_the_curves_is": {"the hole's": "HSE06, DD-r²SCAN and HISS"}, "the_electron's_capture_is": {"inverted": "HSE06, DD-r²SCAN and HISS"}, "the_hole's_capture_is": {"not inverted": "HSE06 and HISS", "inverted": "DD-r²SCAN"}, "range_of_λ_among_the_hybrids_as_percent_of_its_mean": 30}, "atoms_in_HSE06": {"orbital_that_takes_the_carrier": "By Löwdin's projections at x = 0.5 and one k-point, which can make like atoms differ, it has 39% on O4 (mostly p), 21% on O3 (mostly p), 7% on O5 (mostly p) and 6% on O2 (mostly p), and 8% on the half of the atoms that is furthest from the defect.", "bonds_and_near_distances_that_change_most_Å_from_+1_to_0": ["O1–B1 1.606 → 2.410", "O3–O4 2.24 → 2.40", "O4–B1 1.485 → 1.365", "Si3–O4 1.708 → 1.605", "Si1–O1 1.720 → 1.621", "Si2–O3 1.648 → 1.612", "O3–B1 1.413 → 1.378"], "columns": "atom | place at x = 0, in Å from the defect's middle | move to x = 1, in Å | moments at x = 0 and 1, in μB | Bader charges likewise", "nearest_atoms": ["B1 | -0.94 -0.03 -0.51 | -0.42 0.33 -0.34 | 0.01 0.00 | 2.46 2.46", "H1 | 0.94 0.03 0.51 | 0.01 -0.07 -0.05 | 0.00 0.00 | 0.66 0.63", "O1 | 0.14 -0.52 0.58 | 0.05 0.01 0.24 | 0.00 0.00 | -1.48 -1.45", "O2 | -1.67 -1.10 -0.96 | -0.29 0.20 -0.16 | 0.02 0.00 | -1.64 -1.65", "O3 | -0.20 0.78 -1.40 | -0.09 -0.08 -0.21 | 0.28 0.00 | -1.43 -1.66", "O4 | -1.78 0.99 0.17 | -0.17 0.13 -0.10 | 0.56 0.00 | -1.15 -1.66", "Si1 | 0.48 -2.01 1.36 | 0.06 0.03 0.05 | 0.00 0.00 | 3.34 3.34", "Si2 | 0.38 2.09 -2.20 | -0.03 -0.05 -0.03 | 0.01 0.00 | 3.35 3.35", "Si3 | -1.95 2.22 1.35 | -0.05 -0.03 -0.08 | 0.02 0.00 | 3.34 3.35", "O5 | -3.03 1.66 2.38 | 0.04 0.03 0.07 | 0.04 0.00 | -1.65 -1.67"]}, "curves_in_HSE06": {"columns": "x | Q in u½Å | the cell's energy in eV above its own minimum, of B_Si–H_i(+1) | of B_Si–H_i(0). Brackets mark a point that the curve leaves out, as one charge's electrons are changing their state there or before it, and a dash one that wasn't obtained.", "points": ["-0.54 | -2.38 | 2.687 | 5.792", "-0.44 | -1.95 | 1.462 | 4.251", "-0.32 | -1.43 | 0.616 | 3.029", "-0.27 | -1.20 | 0.391 | 2.640", "0.00 | 0.00 | 0.000 | 1.415", "0.17 | 0.74 | 0.063 | 0.991", "0.33 | 1.48 | 0.183 | 0.664", "0.50 | 2.21 | 0.292 | 0.398", "0.67 | 2.95 | (0.361) | 0.189", "0.83 | 3.69 | (0.390) | 0.050", "1.00 | 4.43 | (0.416) | 0.000", "1.28 | 5.68 | (0.607) | 0.164", "1.54 | 6.80 | (1.049) | 0.613", "1.80 | 7.97 | – | 1.399", "2.09 | 9.24 | – | 2.582"]}, "host_crystal": {"primitive_cell_Å": ["4.9192 0.0000 0.0000", "-2.4596 4.2602 0.0000", "0.0000 0.0000 5.4160"], "supercell_matrix": [[-2, 1, 0], [-2, -3, 0], [2, 1, 2]], "nearest_image_Å": 13, "means_over_directions_in_r²SCAN": {"optical_permittivity": 2.4, "static_permittivity": 4.5, "mean_longitudinal_optical_phonon_meV": 124}, "masses_of_one_band_and_valley_in_HSE06": {"electron": {"density_of_states": 0.49, "harmonic_mean": 0.49}, "hole": {"density_of_states": 4.2, "harmonic_mean": 3.0}}}, "notes_on_the_results": {"notes_with_values_in_HSE06_unless_they_name_another_method": ["In HSE06, DD-r²SCAN and HISS an atom moves by over 0.6 Å, so one straight vibration describes the change only roughly.", "In DD-r²SCAN the carrier changes its orbital on the defect between the minima. The curves keep to one orbital, so barriers beyond that change are less sure.", "In r²SCAN a carrier spread over the cell on relaxing, so there are no values.", "A level that involves a strongly relaxed state can depend on the cell. "]}, "run_times": ["HSE06 relaxation and search for lower electronic states in our DFT code, 3 runs (145 atoms): 18 to 20 s each on one H100.", "HSE06 in our DFT code: both charges' relaxations, the points of both curves, and the searches for lower electronic states (145 atoms): 137 s on one H100.", "HSE06 relaxation of the perfect supercell, and band edges in the primitive cell, in our DFT code (144 atoms): 15 s on one H200.", "HSE06 electron–phonon couplings with the band edges in our DFT code (145 atoms): 86 s on one H100.", "DD-r²SCAN in our DFT code: both charges' relaxations, the points of both curves, and the searches for lower electronic states (145 atoms): 230 s on one H100.", "DD-r²SCAN relaxation of the perfect supercell, and band edges in the primitive cell, in our DFT code (144 atoms): 14 s on one H200.", "HISS in our DFT code: both charges' relaxations, the points of both curves, and the searches for lower electronic states (145 atoms): 307 s on one H100.", "HISS relaxation of the perfect supercell, and band edges in the primitive cell, in our DFT code (144 atoms): 24 s on one H200.", "r²SCAN in our DFT code: both charges' relaxations, the points of both curves, and the searches for lower electronic states (145 atoms): 724 s on 32 vCPUs (AMD EPYC 9755).", "r²SCAN relaxation of the perfect supercell, and band edges in the primitive cell, in our DFT code (144 atoms): 10 s on 32 vCPUs (AMD EPYC)."]}